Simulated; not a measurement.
{"formula": "Y2PdAuGa4", "space_group": "Amm2", "property": "optical response and colour of a metal", "method": {"name": "r²SCAN", "program": "dft", "known_error": "In our tests on 21 metals, its reflectance near 633 nm missed the measured one by 4 percentage points in the median, but by 19 to 28 in copper, TiN and AuAl₂, and in an earlier test by 38 in VN."}, "notes": ["The spectrum is that of independent particles, without local fields or spin–orbit coupling. The free electrons' damping isn't calculated, but taken as 0.1 eV. The transitions between bands are smeared by 0.1 eV, and their lifetimes, which would smooth peaks and dips, are left out.", "A reflectance is a flat surface's at normal incidence, and the colour is that of its mirror reflection in daylight. They and ε are means over polarisations. The film is free-standing and has that mean ε, and the sunlight is AM1.5G. The sphere is far smaller than the wavelength, and a value for a range is a mean over photon energy.", "The lowest plasmon is taken as the first energy at which ε₁ rises through zero with an ε₂ under 2, or under 5 if that zero is sharp. The strongest peak of energy loss can lie far higher. Over 8 eV ε₁ often grazes zero, so the plasmon can be many eV wide, and another zero could have counted. Its energy hasn't been tested against measurement."], "structure": {"cell": {"a": 6.585, "b": 4.447, "c": 10.182}, "sites": [["Y", "2a", 0, 0, 0], ["Y", "2b", 0.5, 0, 0.1786], ["Pd", "2a", 0, 0, 0.2901], ["Au", "2b", 0.5, 0, 0.8863], ["Ga", "4c", 0.1932, 0, 0.7117], ["Ga", "4c", 0.2983, 0, 0.4637]], "relaxed_in": "r²SCAN", "starting_structure": "a calculated one from the Open Quantum Materials Database"}, "values": {"unscreened_plasma_energy_of_free_electrons_eV": 3.54, "least_unscreened_plasma_energy_over_polarisations_eV": 2.9, "polarisation_of_plasmon_and_onset": "along b", "lowest_plasmon_eV": 13.97, "interband_onset_eV": null, "reflectance_percent": {"450 nm": 52, "550 nm": 54, "633 nm": 54, "650 nm": 54}, "permittivity_at_633_nm": {"ε1": 0.83, "ε2": 21}, "interband_ε2": {"0.5 eV": 36, "0.75 eV": 27, "1 eV": 32, "1.25 eV": 36, "1.5 eV": 30, "2 eV": 21, "3 eV": 15, "5 eV": 8.9}, "colour_CIELAB": {"L*": 78, "a*": 0, "b*": 2, "C*": 2}, "sunlight_absorbed_by_an_opaque_piece_percent": 44, "daylight_through_a_10_nm_film_percent": 22, "width_of_hyperbolic_range_eV": 0.0, "absorption_of_a_small_sphere_in_water_um2_per_um3": {"400 to 700 nm": 14, "700 to 1350 nm": 4.5}, "mean_interband_ε2_from_800_to_2500_nm": 32}, "ground_state": {"method": "r²SCAN", "program": "dft", "energy_above_hull_meV_per_atom": 7, "magnetic_order": "none"}, "notes_on_the_results": {"notes": ["The free electrons' plasma energy is 3.54 eV (2.9 along a, 3.9 along b and 3.8 along c). The plasmon is given for light polarised along b, where the crystal conducts best. That polarisation's ε₁ first rises through zero at 0.79 eV, but with an ε₂ of 23 that is too damped to count as a plasmon. The lowest zero that is sharp, or has little loss, is the plasmon at 13.97 eV.", "Up to 8 eV, the mean ε₂ of the transitions between bands has a local peak of 37 at 1.2 eV. For light polarised along b, the ε₂ of the transitions between bands is already over 1 at 0.3 eV, the lowest energy that is looked at, so no onset is given. A clear window, in which it stays under 1 just above the plasmon, is looked for only where the plasmon lies under 5 eV.", "At 633 nm, by axis, ε is −4.1 + 23i along a, 8.7 + 16i along b and −2.2 + 25i along c. Depending on the polarisation, it reflects 59% along a, 45% along b and 59% along c, a contrast of 15 points by the unrounded values.", "The absorption of a small sphere of it in water has no strong, clear peak between 0.5 and 5 eV, but rises to 61 μm² per μm³ by 5 eV. The sphere's plasmon needs ε₁ near −3.5 and a small ε₂.", "From 1.29 eV to 4.30 eV, ε₁ is negative for one polarisation and positive for another, and that is the widest of several such stretches. But to count as hyperbolic it has to be larger in size than ε₂ in both, and no such range is 0.05 eV wide. Within that stretch it comes nearest at 2.49 eV, where ε is −0.83 + 14i along a, 6.2 + 21i along b and −5.9 + 21i along c."]}, "run_times": {"this_property": ["r²SCAN single point with independent-particle optics (8 atoms, 480 k-points, 240-point k-mesh for the optics, 115 bands, k·p interpolation between the k-points): 1.8 min on 4 vCPUs (AMD EPYC)."]}}